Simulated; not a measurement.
{"series": "Permittivity and gap: a (001) superlattice of rutile TiO₂ and HfO₂, stress-free", "what_changes": "the number of planes of each", "about": "These values are gathered from the members' own records, and the series may have further members that aren't given here. A pair of members is compared in the methods that have both. The methods disagree on it if two put it in opposite orders, each by more than any stated margin, and it's otherwise too close to tell if one is within that margin. Signs are counted likewise. A percentage is null where the mean size is within the margin. Agreement between methods doesn't show that they're right.", "quantities": [{"quantity": "1000 over the mean static permittivity", "methods_and_checks": [{"for": ["TiO₂ alone"], "about": "DFT in VASP at 0 K, in small ordered cells, from structures that the learned potential PET-MAD proposed. Each functional has its own relaxations. A ferroelectric cell's permittivity is that of one frozen domain. So a dopant or strain that makes it more polar can lower it here, and yet raise it at room temperature, by bringing the Curie point nearer. No such permittivity has a check against measurements. Of the checks against measurements that bear on such cells, r²SCAN+rVV10 passed 1 and missed 2, as the members' records say. Undoped rutile TiO₂ is much too soft here. Its permittivity in r²SCAN+rVV10 is about 270 along a and 440 along c, against a measured 90 and 167 at room temperature, and 115 and 251 at 4 K (Samara and Peercy). So it probably turns polar too readily with strain or dopants. In PBEsol even the stress-free crystal distorts, by its vibration at (½, ½, ¼), which the real one doesn't."}, {"for": ["7 and 1", "5 and 1", "3 and 1", "2 and 1", "1 and 1", "2 and 2", "3 and 3", "1 and 3"], "about": "DFT in VASP at 0 K, in small ordered cells, from structures that the learned potential PET-MAD proposed. Each functional has its own relaxations. A ferroelectric cell's permittivity is that of one frozen domain. So a dopant or strain that makes it more polar can lower it here, and yet raise it at room temperature, by bringing the Curie point nearer. No such permittivity has a check against measurements. Of the checks against measurements that bear on such cells, r²SCAN+rVV10 passed 1 and missed 2, as the members' records say. None was of a superlattice. Undoped rutile TiO₂ is much too soft here. Its permittivity in r²SCAN+rVV10 is about 270 along a and 440 along c, against a measured 90 and 167 at room temperature, and 115 and 251 at 4 K (Samara and Peercy). So it probably turns polar too readily with strain or dopants. In PBEsol even the stress-free crystal distorts, by its vibration at (½, ½, ¼), which the real one doesn't."}], "agreement": {"margin": 0.4, "all methods": {"on_each_pair's_order": {"agree": 28, "disagree": 4, "too_close_to_tell": 4}}, "LDA against r²SCAN+rVV10": {"on_each_pair's_order": {"agree": 29, "disagree": 3, "too_close_to_tell": 4}, "mean_difference": -0.478, "mean_absolute_difference_as_percent_of_the_mean_size": 12.3}}}, {"quantity": "the gap, in eV", "methods_and_checks": [{"for": ["TiO₂ alone"], "about": "DFT in VASP at 0 K, in small ordered cells, from structures that the learned potential PET-MAD proposed. Each functional has its own relaxations, but for the hybrids and any G₀W₀, which are on the r²SCAN+rVV10 structures. Of the checks against measurements that bear on such cells, HSE06 passed 1 and missed none, as the members' records say."}, {"for": ["7 and 1", "5 and 1", "3 and 1", "2 and 1", "1 and 1", "2 and 2", "3 and 3", "1 and 3"], "about": "DFT in VASP at 0 K, in small ordered cells, from structures that the learned potential PET-MAD proposed. Each functional has its own relaxations, but for the hybrids and any G₀W₀, which are on the r²SCAN+rVV10 structures. Of the checks against measurements that bear on such cells, HSE06 passed 1 and missed none, as the members' records say. None was of a superlattice."}], "agreement": {"margin": 0.02, "all methods": {"on_each_pair's_order": {"agree": 34, "disagree": 1, "too_close_to_tell": 1}}, "LDA against r²SCAN+rVV10": {"on_each_pair's_order": {"agree": 34, "disagree": 0, "too_close_to_tell": 2}, "mean_difference": -0.401, "mean_absolute_difference_as_percent_of_the_mean_size": 15.4}, "HSE06 against r²SCAN+rVV10": {"on_each_pair's_order": {"agree": 34, "disagree": 0, "too_close_to_tell": 2}, "mean_difference": 1.22, "mean_absolute_difference_as_percent_of_the_mean_size": 46.9}, "dielectric-dependent hybrid against r²SCAN+rVV10": {"on_each_pair's_order": {"agree": 34, "disagree": 0, "too_close_to_tell": 2}, "mean_difference": 1.07, "mean_absolute_difference_as_percent_of_the_mean_size": 41.0}}}, {"quantity": "1000 over the static permittivity normal to the layers", "methods_and_checks": ["DFT in VASP at 0 K, in small ordered cells, from structures that the learned potential PET-MAD proposed. Each functional has its own relaxations. A ferroelectric cell's permittivity is that of one frozen domain. So a dopant or strain that makes it more polar can lower it here, and yet raise it at room temperature, by bringing the Curie point nearer. No such permittivity has a check against measurements. Of the checks against measurements that bear on such cells, r²SCAN+rVV10 passed 1 and missed 2, as the members' records say. None was of a superlattice. Undoped rutile TiO₂ is much too soft here. Its permittivity in r²SCAN+rVV10 is about 270 along a and 440 along c, against a measured 90 and 167 at room temperature, and 115 and 251 at 4 K (Samara and Peercy). So it probably turns polar too readily with strain or dopants. In PBEsol even the stress-free crystal distorts, by its vibration at (½, ½, ¼), which the real one doesn't."], "agreement": {"margin": 0.5, "all methods": {"on_each_pair's_order": {"agree": 26, "disagree": 1, "too_close_to_tell": 1}}, "LDA against r²SCAN+rVV10": {"on_each_pair's_order": {"agree": 26, "disagree": 0, "too_close_to_tell": 2}, "mean_difference": -0.0125, "mean_absolute_difference_as_percent_of_the_mean_size": 5.5}}}, {"quantity": "the permittivity between fields of ±1 MV/cm normal to the layers", "methods_and_checks": ["DFT in VASP at 0 K, in small ordered cells, from structures that the learned potential PET-MAD proposed. Each functional has its own relaxations. Of the checks against measurements that bear on such cells, r²SCAN+rVV10 passed none and missed 1, as the members' records say. None was of a superlattice."], "agreement": {"margin": 7.0, "all methods": {"on_each_pair's_order": {"agree": 26, "disagree": 0, "too_close_to_tell": 2}}, "LDA against r²SCAN+rVV10": {"on_each_pair's_order": {"agree": 27, "disagree": 0, "too_close_to_tell": 1}, "mean_difference": -5.39, "mean_absolute_difference_as_percent_of_the_mean_size": 5.2}}}]}